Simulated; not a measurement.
{"formula": "V3WRu2", "space_group": "Cmmm", "property": "Bader charges", "method": {"name": "r²SCAN, with Bader's analysis of the density", "program": "our DFT code", "known_error": "In our tests on over 100 crystals, our DFT code's and VASP's mean charges of an element differed by 0.01 e in the median, and by about 0.3 e at most, in perchlorates, where our DFT code's match a calculation with all the electrons."}, "notes": ["Sites are numbered by element in the order of the structure's list, and are given only where an element's atoms differ by 0.05 e or more.", "A Bader charge is not an oxidation state: in a salt it's usually smaller, and in an alloy it also counts how the atoms share the space.", "Our own script averages the atoms' charges, and gives any maximum of the density on a bond between two like atoms of a non-metal or metalloid to those atoms.", "Electrons between the atoms, as in an electride, count as an atom's unless the density has a maximum there.", "The values leave out spin–orbit coupling."], "structure": {"cell": {"a": 4.26, "b": 12.785, "c": 6.031}, "sites": [["V", "4k", 0, 0, 0.2488], ["V", "8n", 0, 0.3326, 0.2487], ["W", "4i", 0, 0.1656, 0], ["Ru", "2b", 0.5, 0, 0], ["Ru", "2c", 0.5, 0, 0.5], ["Ru", "4j", 0, 0.166, 0.5]], "relaxed_in": "r²SCAN", "starting_structure": "a calculated one from the Alexandria database"}, "values": {"mean_charges_e": {"V": 1.0, "W": -0.66, "Ru": -1.17}, "charges_of_unlike_sites_e": {"Ru1": -1.24, "Ru2": -1.1, "Ru3": -1.16}, "mean_basin_volumes_Å3": {"V": 9.5, "W": 17.7, "Ru": 17.9}}, "ground_state": {"method": "r²SCAN", "program": "our DFT code", "energy_above_hull_meV_per_atom": 22, "magnetic_order": "none"}, "run_times": {"this_property": ["Our DFT code, r²SCAN single point with Bader charges (12 atoms, 540 k-points): 75 s on 4 vCPUs (AMD EPYC)."]}}